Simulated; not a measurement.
{"material": "ZnO with Ca on 25% of the cation sites, as a (0001) film at -1% biaxial strain", "series": ["ZnO with 12 X on cation sites, in a cell of 48 formula units, as a film at -1% strain: the element X changes", "ZnO with n Ca on cation sites, in a cell of 48 formula units, as a film at -1% strain: the number n changes", "ZnO with 12 Ca on cation sites, in a cell of 48 formula units, as a film: the strain changes"], "method": "Plane-wave PAW DFT in our DFT code, with static nuclei, in a neutral periodic cell of 48 formula units, Zn36Ca12O48. Structures were searched with the learned potential PET-MAD, which also proposed the steps, and relaxed on r²SCAN+rVV10's forces at the k-point (¼, ¼, ¼). Values in r²SCAN, PBEsol and LDA are each relaxed again in that functional, on its own lattice, and HSE06's are single points on the r²SCAN+rVV10 structures. Energies, gaps and charges are taken on four k-points that include Γ, after a search for lower electronic states, which also tries spin in the main method, and in the others if the gap is narrow. A gap is between the last filled and the first empty level there, a defect's included. The smooth cutoff is centred at 570 eV, or 510 eV in HSE06. The film is a bulk cell with no surfaces, whose plane is held at this strain from the same composition's stress-free wurtzite phase (positive is tensile). Its height is free. The cations are in one fixed quasi-random arrangement. Coordinations are Hoppe's effective ones, with their weighted bond lengths. The dopants' and vacancies' sites aren't searched again in the reversed state, so it can differ in energy. Uniform reversal is a climbing elastic band on which the columns of atoms along c are held in step. The atoms are otherwise free. A barrier is its top over the starting state. That top wasn't tested for a second unstable direction, so a lower way may lie beside it. The polarisation is half the charge that a reversal moves along c, by Berry phases. Those phases, and the images' and the reversed state's energies, are at (¼, ¼, ¼). The steepest slope is the field along c at which the band's own path would run downhill throughout. Nothing is relaxed in a field, so it only estimates the intrinsic coercive field. Real films switch by nuclei and moving walls, at lower fields. The free path holds no atoms, and its barrier depends on the cell's size. It was searched with PET-MAD, on which its way between the saddles rests. The other methods have only the saddle that is highest in the main one.", "known_errors": ["The checks against measurements give mean differences, for r²SCAN+rVV10 unless another method is named. Our marks were set beforehand. A value's is in brackets, and changes between compositions or stresses have to be within 50% of their size, with 80% going the right way.", "The polarisation, against the remanent one of AlScN, AlBN, AlYN, AlGdN, GaScN and ZnMgO films: 7% off on 15 values (mark 10%); the changes are 37% off; 6 of 6 go the right way. This met our marks.", "The steepest slope of a uniform reversal's energy against its polarisation, in stress-free cells, against alloy films' coercive fields: 4.0 times as large on 9 values (mark 50%). This missed our marks. In clamped AlScN it's 6 times. Films switch by nuclei and moving walls.", "That slope's relative changes, against those of coercive fields: the changes are 39% off; 12 of 14 go the right way. This met our marks.", "Barriers have no measured values. Other dopants weren't checked, nor the effects of vacancies.", "VASP's r²SCAN+rVV10 differs by 1% on 6 barriers (of 228 meV per formula unit on average).", "In undoped crystals, on 24 barriers (of 409 meV per formula unit on average), the differences from the RPA are 3% for r²SCAN+rVV10, 4% for r²SCAN, 8% for PBEsol, 4% for LDA and 2% for HSE06.", "The free path is searched twice, the second time harder, and the lower sound one is kept. ", "Our DFT code warns that the Berry phases' mesh is coarse, but 2×2×4 k-points changed 7 polarisations by 0.2% at most.", "Another quasi-random arrangement of the dopants changed 12 uniform barriers by 4% on average, and 19 meV per formula unit at most."], "doubts": ["Some of these results are doubtful; see the notes after them."], "starting_state": {"r²SCAN+rVV10": {"a_A": 3.337, "c_A": 5.278, "c_over_a": 1.582, "mean_u": 0.3867, "least_and_most_buckling_of_a_column_A": [0.32, 0.7], "volume_per_cation_site_A3": 25.45, "by_element": {"Zn": {"coordination": 4.0, "bond_A": 1.973, "bader_charge_e": 1.27}, "Ca": {"coordination": 4.1, "bond_A": 2.212, "bader_charge_e": 1.53}, "O": {"coordination": 3.7, "bond_A": 2.006, "bader_charge_e": -1.33}}, "mean_stress_in_the_plane_GPa": -1.3}, "gap_eV": {"r²SCAN+rVV10": 1.9, "HSE06": 3.19}}, "uniform_reversal": {"by the layered hexagonal structure": {"motion": "Each buckled layer flattens, and buckles the other way.", "barrier_meV_per_formula_unit": {"r²SCAN+rVV10": 169.7, "LDA": 197.8, "HSE06": 268.0}, "polarisation_uC_per_cm2": {"r²SCAN+rVV10": 75.3, "r²SCAN": 75.6, "PBEsol": 77.3, "LDA": 78.8}, "steepest_slope_as_a_field_there_and_back_MV_per_cm": {"r²SCAN+rVV10": [43.5, 40.8], "LDA": [47.7, 47.0]}, "reversed_state's_energy_meV_per_formula_unit": {"r²SCAN+rVV10": 5.6, "r²SCAN": 5.5, "PBEsol": 5.1, "LDA": 5.5}, "no_field": "In r²SCAN and PBEsol the band takes another way, or is too irregular for one.", "r²SCAN+rVV10": {"anions'_mean_travel_against_the_cations_A": 1.196, "effective_charge_of_an_anion_over_that_travel_e": -2.0, "images": {"charge_switched_uC_per_cm2": [0.0, 1.0, 2.5, 4.1, 6.4, 9.2, 12.5, 16.7, 22.1, 29.1, 37.7, 48.3, 63.0, 73.8, 86.1, 102.1, 114.1, 122.3, 128.6, 133.8, 137.9, 141.3, 144.2, 146.5, 148.2, 149.7, 150.7], "energy_meV_per_formula_unit": [0.0, 2.3, 9.6, 21.4, 36.9, 55.9, 77.8, 99.8, 121.0, 140.2, 155.6, 165.9, 169.8, 169.4, 169.4, 166.2, 155.4, 140.7, 122.2, 101.5, 80.3, 59.4, 41.2, 26.2, 14.9, 7.8, 5.6], "largest_force_left_eV_per_A": 0.05}}, "top": {"r²SCAN+rVV10": {"a_A": 3.337, "c_A": 4.526, "c_over_a": 1.356, "mean_u": 0.4842, "least_and_most_buckling_of_a_column_A": [0.03, 0.09], "volume_per_cation_site_A3": 21.82, "by_element": {"Zn": {"coordination": 4.5, "bond_A": 2.053, "bader_charge_e": 1.28}, "Ca": {"coordination": 5.7, "bond_A": 2.296, "bader_charge_e": 1.53}, "O": {"coordination": 4.5, "bond_A": 2.097, "bader_charge_e": -1.34}}, "mean_stress_in_the_plane_GPa": -4.6}, "gap_eV": {"r²SCAN+rVV10": 2.04, "HSE06": 3.15}}}}, "lowest_free_path_found": {"search": "PET-MAD relaxed 10 paths, towards 1 reversed state. The one that was kept, by its r²SCAN+rVV10 top, began as the route by the layered hexagonal structure, taken by single columns. It has 16 high summits in PET-MAD, of which r²SCAN+rVV10 refined 2.", "barrier_meV_per_formula_unit": {"r²SCAN+rVV10": 48.2, "r²SCAN": 42.7, "PBEsol": 41.6, "LDA": 48.5, "HSE06": 37.3}, "r²SCAN+rVV10": {"barrier_eV_per_cell": 2.31, "barrier_over_the_lowest_uniform_one": 0.28, "columns_at_the_top": {"under a fifth of the way": 9, "on their way": 1, "over four fifths of the way": 14}}, "top": {"r²SCAN+rVV10": {"a_A": 3.337, "c_A": 5.4, "c_over_a": 1.618, "mean_u": 0.5264, "least_and_most_buckling_of_a_column_A": [-0.76, 0.77], "volume_per_cation_site_A3": 26.04, "by_element": {"Zn": {"coordination": 3.9, "bond_A": 1.966, "bader_charge_e": 1.27}, "Ca": {"coordination": 4.2, "bond_A": 2.23, "bader_charge_e": 1.54}, "O": {"coordination": 3.7, "bond_A": 2.001, "bader_charge_e": -1.34}}, "mean_stress_in_the_plane_GPa": -1.6}, "gap_eV": {"r²SCAN+rVV10": 1.86, "HSE06": 3.17}}}, "changes": {"from": "ZnO with Ca on 25% of the cation sites, as a (0001) film at 0% biaxial strain", "the barrier to uniform reversal by the layered hexagonal structure, in meV per formula unit": {"r²SCAN+rVV10": 15.0, "LDA": 26.9, "HSE06": 68.4, "methods_agree_on_the_sign": "yes among these, but there is no value in r²SCAN and PBEsol"}, "the barrier on the lowest free path found, in meV per formula unit": {"r²SCAN+rVV10": 2.0, "r²SCAN": 1.1, "PBEsol": 1.3, "LDA": 2.1, "HSE06": -0.7, "methods_agree_on_the_sign": "too close to tell"}, "the polarisation that reverses by the layered hexagonal structure, in μC/cm²": {"r²SCAN+rVV10": 5.4, "r²SCAN": 5.3, "PBEsol": 5.1, "LDA": 5.4, "methods_agree_on_the_sign": "yes"}}, "r²SCAN+rVV10_structure_at_the_top_by_the_layered_hexagonal_structure": {"cell_A": [[10.01, 0.0, 0.0], [0.0, 11.559, 0.0], [0.0, 0.0, 9.052]], "fractional_positions": {"Zn": "0.0624 0.0230 0.9759; 0.0904 0.2654 0.9793; 0.9398 0.1537 0.2321; 0.2236 0.4142 0.2179; 0.0413 0.0161 0.4728; 0.1058 0.2712 0.4698; 0.9318 0.1609 0.7185; 0.2144 0.4090 0.7325; 0.0528 0.5084 0.9671; 0.9434 0.6584 0.2371; 0.2080 0.9202 0.2238; 0.0520 0.5177 0.4857; 0.1039 0.7709 0.4789; 0.9209 0.6464 0.7187; 0.2075 0.9092 0.7286; 0.2748 0.1671 0.2323; 0.5681 0.3955 0.2254; 0.4568 0.2510 0.4822; 0.3994 0.5185 0.9757; 0.4559 0.7570 0.9655; 0.5577 0.9037 0.2223; 0.4557 0.7528 0.4866; 0.5613 0.8984 0.7284; 0.7700 0.2617 0.9818; 0.6124 0.1499 0.2253; 0.7211 0.0023 0.4784; 0.7672 0.2592 0.4709; 0.6130 0.1471 0.7285; 0.9072 0.3988 0.7239; 0.7464 0.5158 0.9841; 0.7750 0.7635 0.9781; 0.8962 0.8991 0.2347; 0.7365 0.5067 0.4677; 0.7647 0.7632 0.4724; 0.6322 0.6565 0.7316; 0.9049 0.8992 0.7151", "Ca": "0.0815 0.7637 0.9736; 0.3975 0.0138 0.9758; 0.4203 0.2782 0.9741; 0.3993 0.0074 0.4712; 0.2470 0.1504 0.7147; 0.5896 0.3960 0.7288; 0.2630 0.6629 0.2252; 0.4046 0.5047 0.4750; 0.2662 0.6554 0.7242; 0.7463 0.0151 0.9724; 0.9165 0.3971 0.2281; 0.6016 0.6473 0.2177", "O": "0.0374 0.0164 0.2131; 0.1069 0.2689 0.2167; 0.9503 0.1652 0.4715; 0.2005 0.4193 0.4553; 0.0488 0.0251 0.7184; 0.0822 0.2875 0.7165; 0.9324 0.1521 0.9624; 0.2210 0.4082 0.9781; 0.0755 0.5352 0.1992; 0.0863 0.7844 0.2282; 0.9504 0.6565 0.4684; 0.1966 0.9202 0.4667; 0.0666 0.5285 0.7357; 0.0851 0.7791 0.7090; 0.9118 0.6311 0.9701; 0.2097 0.9144 0.9666; 0.3709 0.0156 0.2194; 0.4551 0.2540 0.2248; 0.2778 0.1781 0.4620; 0.5847 0.3819 0.4624; 0.3793 0.9872 0.7156; 0.4522 0.2384 0.7141; 0.2421 0.1576 0.9712; 0.5683 0.4230 0.9753; 0.4010 0.5031 0.2142; 0.4396 0.7778 0.2133; 0.2849 0.6740 0.4732; 0.5755 0.8813 0.4680; 0.3820 0.4862 0.7249; 0.4694 0.7475 0.7206; 0.2945 0.6612 0.9691; 0.5715 0.8918 0.9637; 0.7117 0.0013 0.2246; 0.7795 0.2445 0.2240; 0.6112 0.1408 0.4651; 0.8941 0.4047 0.4796; 0.7167 0.0067 0.7129; 0.7717 0.2608 0.7116; 0.6078 0.1655 0.9698; 0.8963 0.3908 0.9591; 0.7296 0.4943 0.2225; 0.7867 0.7588 0.2312; 0.6102 0.6368 0.4741; 0.8835 0.9091 0.4718; 0.7591 0.5243 0.7122; 0.7826 0.7665 0.7022; 0.6255 0.6564 0.9623; 0.9064 0.8864 0.9605"}}, "notes_on_the_results": {"doubts": ["In r²SCAN the band by the layered hexagonal structure settled on another way than in r²SCAN+rVV10, so its top (200.7 meV per formula unit) isn't counted as this route's barrier.", "In PBEsol the band by the layered hexagonal structure settled on another way than in r²SCAN+rVV10, so its top (202.4 meV per formula unit) isn't counted as this route's barrier."]}, "run_times": ["one route's r²SCAN+rVV10 relaxations and elastic bands in our DFT code, with starts and steps from PET-MAD (96 atoms): 2,684 s on 8 vCPUs (AMD EPYC 9755).", "a search for paths with PET-MAD, and its r²SCAN+rVV10 saddles in our DFT code, 2 runs (96 atoms): 2,442 to 4,580 s each on 16 vCPUs (AMD EPYC 9755, Intel Xeon Platinum 8488C).", "r²SCAN+rVV10 single points in our DFT code, with a search for lower electronic states and Bader charges (96 atoms): 452 s on 8 vCPUs (AMD EPYC 9755).", "the phases, bands and saddle relaxed again in r²SCAN, in our DFT code, with steps from PET-MAD (96 atoms): 4,025 s on 8 vCPUs (AMD EPYC 9755).", "r²SCAN single points in our DFT code, with a search for lower electronic states (96 atoms): 73 s on 8 vCPUs (AMD EPYC 9755).", "the phases, bands and saddle relaxed again in PBEsol, in our DFT code, with steps from PET-MAD (96 atoms): 5,347 s on 8 vCPUs (AMD EPYC 9755).", "PBEsol single points in our DFT code, with a search for lower electronic states (96 atoms): 66 s on 8 vCPUs (AMD EPYC 9755).", "the phases, bands and saddle relaxed again in LDA, in our DFT code, with steps from PET-MAD (96 atoms): 688 s on 8 vCPUs (AMD EPYC 9755).", "LDA single points in our DFT code, with a search for lower electronic states (96 atoms): 54 s on 8 vCPUs (AMD EPYC 9755).", "HSE06 single points in our DFT code, with a search for lower electronic states (96 atoms): 23 s on one H100.", "r²SCAN+rVV10 single points in our DFT code, with a search for lower electronic states and Berry phases (96 atoms): 471 s on 8 vCPUs (AMD EPYC 9755).", "r²SCAN single points in our DFT code, with a search for lower electronic states and Berry phases (96 atoms): 582 s on 8 vCPUs (AMD EPYC 9755).", "PBEsol single points in our DFT code, with a search for lower electronic states and Berry phases (96 atoms): 404 s on 8 vCPUs (AMD EPYC 9755).", "LDA single points in our DFT code, with a search for lower electronic states and Berry phases (96 atoms): 315 s on 8 vCPUs (AMD EPYC 9755)."]}